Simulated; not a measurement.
{"material": "amorphous Zr₅₁Hf₃₅Zn₁₄ oxide", "family": "optical oxide films and glasses", "design": {"base": "Zr", "second": "Hf", "second_percent": 35, "third": "Zn", "third_percent": 14, "fourth": null, "fourth_percent": 0}, "nominal_atomic_percent": {"Hf": 12.24, "O": 65.03, "Zn": 4.9, "Zr": 17.83}, "method": "One cell of this glass, which learned potentials quenched from the melt and DFT then relaxed. One cell's values scatter about the glass's. Springs kept the hot anions from pairing. So fast a quench leaves more disorder than a real glass has, and the composition may really crystallise or unmix. VASP then calculated the cells in r²SCAN+rVV10 at one k-point, without spin. A cell counts as relaxed if no force is over 0.15 eV/Å. A learned potential proposes how the ions follow a strain or a field, and directions in which it slides are pinned. That can leave one cell's modulus a fifth too high. The moduli are Voigt's averages, an upper bound. Neighbours are counted within 1.32 times the cation's usual distance to its three nearest anions, and their means are over the cations. The mean bond length averages each kind of bond's median. The formation energy is from the elements' crystals and molecules, whose runs had their own cutoff and k-meshes, with no correction. The electrons' responses are plain r²SCAN's. The spectrum is of independent electrons on a finer mesh, with the empty bands raised by HSE06's shift. Tauc's line is fitted where α is 30,000 to 200,000 per cm, and no gap is given where it ends well below the cells' lowest transitions. The index is at 633 nm, from ε∞ in a finite field, with that spectrum's dispersion.", "check_against_measurements": {"summary": "Against measurements on dense films and bulk glasses of oxides and oxynitrides, this method's mean error, and its root-mean-square error in a change, were: density 1% low and 5% (45 cases); Young's modulus 18% low and 21% (29 cases); index 1% high and 3% (34 cases); dielectric constant κ 3% low and 37% (76 cases); Tauc gap 13% low and 23% (31 cases, and 1 with no value). Over amorphous materials of all sorts, they were 1% high and 2% for 50 bond lengths, and 1% high and 13% for 53 coordination numbers. No formation energy or thermal conductivity was compared.", "properties": {"density": {"bar": "met", "least_change_taken_as_resolved": "12%"}, "Young's modulus": {"bar": "missed, with an error in a change of 21% (23% among films), against a bar of 11% and 64% for predicting no change", "least_change_taken_as_resolved": "26%"}, "refractive index": {"bar": "missed, with an error in a change of 4.1% among films, against a bar of 3.5% and 19% for predicting no change", "least_change_taken_as_resolved": "7%"}, "dielectric constant κ": {"bar": "missed, with an error in a change of 37% (45% among films), against a bar of 15% and 90% for predicting no change", "least_change_taken_as_resolved": "57%"}, "Tauc gap": {"bar": "missed, with an error in a change of 23%, against a bar of 9% and 39% for predicting no change", "least_change_taken_as_resolved": "26%"}, "mean bond length": {"bar": "missed, with an error in a change of 2.7% among films, against a bar of 2% and 22% for predicting no change", "least_change_taken_as_resolved": "4%"}, "mean coordination number": {"bar": "missed, with an error in a change of 13% (15% among films), against a bar of 10% and 69% for predicting no change", "least_change_taken_as_resolved": "17%"}}}, "known_limit": "In the comparison with measurements, five of nine films with much La or Zr had a calculated κ of 1.6 to 1.8 times the measured one, though two of LaLuO₃ had a third too little. So a rise in κ that comes from adding either may not be real.", "atoms_in_the_cell": {"Hf": 12, "O": 65, "Zn": 5, "Zr": 18}, "density_g_per_cm3": 6.745, "youngs_modulus_gpa": 130.105, "mean_coordination": 5.971, "mean_bond_length_angstrom": 2.088, "formation_energy_ev_per_atom": -3.465, "static_dielectric_constant": 21.795, "refractive_index": 2.109, "tauc_gap_ev": 5.33, "bulk_modulus_gpa": 116.66, "shear_modulus_gpa": 49.503, "electronic_dielectric_constant": 4.307, "hse06_gap_between_levels_at_gamma_ev": 5.223, "failures": [], "structure_from_the_learned_potential": {"cubic_cell_side_angstrom": 10.84, "positions_angstrom": {"Hf": [[6.065, 1.999, 1.042], [1.563, 7.759, 6.574], [4.063, 6.137, 5.067], [5.77, 5.409, 9.775], [8.067, 9.798, 8.232], [9.166, 6.192, 8.547], [2.127, 5.33, 8.489], [5.011, 2.925, 3.923], [6.288, 5.732, 2.652], [1.835, 2.575, 5.253], [4.464, 10.668, 9.182], [10.502, 10.621, 5.601]], "O": [[0.403, 1.551, 9.942], [5.904, 6.418, 0.808], [2.555, 5.909, 6.48], [0.372, 7.009, 5.029], [8.594, 6.183, 6.338], [4.965, 1.339, 2.638], [7.55, 5.207, 9.072], [5.165, 1.552, 8.423], [4.309, 1.094, 0.156], [6.387, 3.593, 2.442], [3.194, 8.17, 5.428], [6.359, 9.824, 9.438], [7.273, 8.978, 6.609], [9.86, 6.262, 10.46], [3.32, 1.511, 6.197], [4.183, 4.988, 8.565], [2.434, 0.17, 9.24], [4.421, 4.804, 3.168], [7.728, 0.931, 7.464], [9.949, 9.586, 7.286], [10.289, 8.05, 1.959], [0.762, 5.817, 2.111], [2.912, 10.449, 3.684], [4.139, 3.973, 5.616], [7.945, 1.731, 1.898], [5.483, 10.422, 4.954], [2.037, 6.089, 10.456], [8.22, 5.381, 2.305], [5.401, 6.795, 6.465], [5.471, 7.229, 3.848], [1.041, 3.78, 6.787], [10.076, 0.143, 1.741], [6.272, 3.632, 7.461], [6.646, 5.201, 4.71], [5.481, 9.488, 1.821], [4.308, 9.714, 7.475], [2.008, 3.652, 0.913], [1.526, 9.819, 6.594], [0.25, 6.332, 7.598], [0.141, 1.177, 7.167], [6.728, 2.426, 4.98], [2.671, 6.442, 3.565], [0.177, 9.467, 3.95], [2.637, 3.073, 8.792], [8.021, 8.952, 0.961], [0.579, 1.29, 4.504], [0.481, 4.371, 9.346], [8.788, 10.769, 4.599], [7.778, 8.308, 3.824], [1.052, 4.269, 4.312], [9.427, 10.658, 9.626], [2.941, 2.723, 3.581], [8.488, 7.963, 9.047], [2.598, 7.561, 8.413], [5.504, 7.339, 9.391], [7.223, 1.119, 10.476], [9.255, 3.913, 4.633], [5.917, 3.45, 10.482], [0.559, 8.864, 9.971], [9.982, 3.271, 1.275], [9.311, 4.038, 7.254], [8.999, 2.726, 9.531], [4.021, 9.214, 10.634], [2.3, 8.641, 1.674], [1.999, 0.726, 1.31]], "Zn": [[5.941, 9.149, 3.616], [9.639, 8.213, 0.022], [7.133, 0.472, 5.541], [0.899, 0.338, 2.822], [4.57, 7.833, 7.816]], "Zr": [[3.658, 10.484, 1.834], [1.095, 7.71, 3.081], [7.13, 7.354, 5.53], [2.285, 8.07, 10.496], [6.194, 8.516, 0.155], [2.339, 4.572, 2.763], [4.237, 3.077, 7.492], [7.146, 2.352, 8.834], [9.274, 1.289, 0.279], [9.106, 9.454, 2.766], [0.175, 4.889, 0.459], [3.58, 10.255, 5.615], [2.34, 1.955, 10.582], [7.61, 4.031, 5.955], [10.646, 5.153, 5.733], [0.473, 10.527, 8.711], [8.591, 3.518, 2.735], [10.63, 2.831, 8.268]]}}, "structure_relaxed_by_dft": {"cubic_cell_side_angstrom": 10.824, "positions_angstrom": {"Hf": [[6.059, 1.989, 1.036], [1.571, 7.768, 6.563], [4.062, 6.132, 5.064], [5.769, 5.393, 9.764], [8.072, 9.719, 8.222], [9.252, 6.037, 8.596], [2.09, 5.371, 8.5], [5.035, 2.933, 3.916], [6.324, 5.725, 2.668], [1.841, 2.608, 5.202], [4.488, 10.642, 9.172], [10.474, 10.622, 5.581]], "O": [[0.41, 1.55, 9.929], [5.943, 6.391, 0.81], [2.571, 5.909, 6.49], [0.407, 7.012, 5.006], [8.606, 6.137, 6.292], [4.958, 1.349, 2.641], [7.525, 5.148, 9.003], [5.089, 1.591, 8.451], [4.309, 1.081, 0.161], [6.389, 3.588, 2.415], [3.204, 8.169, 5.422], [6.365, 9.775, 9.425], [7.238, 8.979, 6.573], [9.73, 6.241, 10.563], [3.284, 1.526, 6.2], [4.144, 4.941, 8.607], [2.443, 0.146, 9.237], [4.449, 4.812, 3.158], [7.679, 0.897, 7.469], [9.94, 9.574, 7.249], [10.292, 8.063, 1.937], [0.761, 5.82, 2.114], [2.876, 10.455, 3.689], [4.108, 3.956, 5.596], [7.916, 1.663, 1.895], [5.455, 10.454, 4.944], [2.002, 6.106, 10.456], [8.252, 5.323, 2.363], [5.408, 6.746, 6.475], [5.48, 7.225, 3.87], [1.028, 3.784, 6.734], [10.083, 0.135, 1.716], [6.226, 3.587, 7.404], [6.635, 5.176, 4.707], [5.484, 9.49, 1.851], [4.317, 9.711, 7.457], [1.971, 3.652, 0.877], [1.527, 9.826, 6.597], [0.269, 6.363, 7.552], [0.093, 1.178, 7.159], [6.781, 2.438, 4.924], [2.687, 6.448, 3.546], [0.176, 9.456, 3.959], [2.457, 3.118, 8.766], [8.002, 8.962, 0.946], [0.571, 1.31, 4.494], [0.308, 4.545, 9.295], [8.764, 10.757, 4.571], [7.784, 8.262, 3.809], [1.074, 4.291, 4.267], [9.413, 10.606, 9.61], [2.96, 2.74, 3.544], [8.544, 7.87, 8.94], [2.601, 7.568, 8.407], [5.474, 7.319, 9.39], [7.195, 1.115, 10.433], [9.268, 3.871, 4.656], [5.908, 3.45, 10.476], [0.554, 8.836, 9.929], [9.933, 3.234, 1.288], [9.329, 4.051, 7.273], [9.009, 2.687, 9.481], [4.043, 9.209, 10.638], [2.309, 8.648, 1.67], [2.001, 0.736, 1.312]], "Zn": [[5.959, 9.148, 3.646], [9.615, 8.215, 10.821], [7.12, 0.48, 5.55], [0.9, 0.335, 2.824], [4.574, 7.825, 7.796]], "Zr": [[3.666, 10.474, 1.848], [1.099, 7.71, 3.076], [7.135, 7.33, 5.534], [2.289, 8.085, 10.485], [6.166, 8.486, 0.179], [2.374, 4.585, 2.722], [4.179, 3.093, 7.489], [7.137, 2.353, 8.811], [9.25, 1.268, 0.263], [9.095, 9.447, 2.75], [0.114, 4.876, 0.512], [3.559, 10.266, 5.614], [2.35, 1.934, 10.574], [7.632, 4.045, 5.979], [10.634, 5.163, 5.695], [0.477, 10.508, 8.681], [8.557, 3.433, 2.784], [10.703, 2.838, 8.272]]}}, "run_times": ["melt and quench on the learned potential PET-MAD-S 1.6 (with VASP's single points, to correct its pressure), 6 runs (100 to 103 atoms): 6,151 to 8,101 s each on 4 vCPUs (AMD EPYC).", "r²SCAN+rVV10 relaxation in VASP, 6 runs (100 to 103 atoms): 479 to 2,205 s each on 16 vCPUs (AMD EPYC, Intel Xeon).", "r²SCAN response to a field in VASP, 4 runs (100 to 103 atoms): 944 to 2,025 s each on 16 vCPUs (AMD EPYC, Intel Xeon).", "r²SCAN+rVV10 force constants in VASP, 4 runs (100 to 103 atoms): 1,011 to 1,507 s each on 16 vCPUs (AMD EPYC, Intel Xeon).", "r²SCAN+rVV10 elastic constants in VASP, 6 runs (100 to 103 atoms): 1,952 to 6,869 s each on 16 vCPUs (AMD EPYC, Intel Xeon).", "HSE06 levels in VASP, 4 runs (100 to 103 atoms): 171 to 365 s each on 16 vCPUs (AMD EPYC, Intel Xeon).", "r²SCAN optical spectrum in VASP, 4 runs (100 to 103 atoms): 532 to 1,374 s each on 16 vCPUs (AMD EPYC)."]}